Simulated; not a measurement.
{"formula": "Cs2WCl6", "space_group": "Fm-3m", "property": "lattice thermal conductivity", "of": {"temperature_K": 300}, "method": {"name": "the phonons' Boltzmann equation with three-phonon, four-phonon and isotope scattering but none by spins, and wave-like tunnelling between branches, on forces from r²SCAN+U+rVV10", "program": "The DFT code, phono3py 4.13 and FourPhonon 1.3, with our own scripts for the force constants", "known_error": "Our test against measurement left out runs that failed such a check."}, "notes": ["Wavevectors q are in the reciprocal axes of the conventional cell.", "The values leave out spin–orbit coupling.", "The remaining notes are on the crystal's structure and ground state.", "The magnetic orders were compared without spin–orbit coupling, which is strong on W, and can change which is lowest.", "r²SCAN+U+rVV10 can choose the wrong magnetic order, or give one to a crystal that really has none."], "caution": "Some of these results are doubtful; see the notes after them.", "values": {"conductivity_W_per_m_K": null}, "structure": {"cell": {"a": 10.206}, "sites": [["Cs", "8c", 0.25, 0.25, 0.25], ["W", "4a", 0, 0, 0], ["Cl", "24e", 0.2354, 0, 0]], "relaxed_in": "r²SCAN+U+rVV10 (U = 3 eV on W)", "starting_structure": "a measured one from the Crystallography Open Database"}, "ground_state": {"method": "r²SCAN+U+rVV10", "program": "dft", "energy_above_hull_meV_per_atom": 0, "magnetic_order": "antiferromagnetic"}, "notes_on_the_results": {"notes": ["Those differ slightly, which adds to the error of any difference between the runs, and can by itself fail a check.", "The conductivity isn't settled, since the fitted force constants miss the cubic forces by 25.7%, where the limit is 25%. That is a failure of the fit, which in a magnet or a metal can come of the electrons changing their state as the atoms move.", "The solution itself came to 0.79 W/(m K), as a mean over directions. That and the figures below may be far off, and count as no values. The force constants were fitted to the forces in 28 randomly displaced supercells, with Born charges found by perturbation theory with PBEsol+U, on the crystal as relaxed in that, with a U of 6.2 eV on W.", "The forces are those of the antiferromagnetic state that was calculated, at 0 K. Its spins or orbitals then have less symmetry than the crystal, so the fit averages the force constants over their domains, and misses the harmonic forces by 7.4%. Heat that the spins carry is left out, and so is their scattering of phonons. That scattering would lower the lattice's part, above all where the spins are disordered. In our test at 300 K, MnF₂, MnO and MnTe, and NiO and Fe₂O₃ with a U, came out at 0.7 to 1.4 times their measured conductivities, but Cr₂O₃ at 3.4 times.", "The heat capacity is 1.33 MJ/(m³ K). In displacements as large as classical thermal motion's, the cubic forces are 24% of the harmonic ones. The strongest bonds set that figure, which says little of a loosely held atom. Over all the modes, most of which carry little heat, the phonons' widths are on average 4.4% of their frequencies. Four-phonon collisions make 14% of the scattering of those that carry the heat.", "Half of the heat is carried by phonons below 27 cm⁻¹, and nine tenths below 62, in a spectrum that reaches 333 and whose widest gap runs from 173 to 226. Half is carried by free paths of over 12 nm, in modes that hold 1.8% of the heat capacity. Half is carried by phonons that are faster than 1.5 km/s, and half by those that live longer than 6.9 ps. These medians follow whichever modes still carry the heat, so more scattering can raise them.", "By frequency, in steps of 20 cm⁻¹ from zero, the shares of the heat are 33, 43, 14, 4, 2, 0, 0, 0 and 0%, with 5% above 180. By branch, counted from the lowest at each wavevector, the first 6 carry 28, 24, 34, 1, 2 and 2%, and the other 21 together 10%.", "These are the 8 modes with the largest shares of the heat on this mesh of 1,331 wavevectors, each with its number of equivalent wavevectors, its frequency, speed and lifetime, and their joint share: branch 3 at q = (1/11, 1/11, 1/11), ×8, 14 cm⁻¹, 2.7 km/s, 31 ps, 5.7%; branch 3 at q = (2/11, 0, 0), ×6, 14 cm⁻¹, 2.2 km/s, 59 ps, 5.2%; branch 3 at q = (3/11, 1/11, 1/11), ×24, 25 cm⁻¹, 2.5 km/s, 11 ps, 3.6%; branch 1 at q = (3/11, 1/11, 1/11), ×24, 12 cm⁻¹, 1.7 km/s, 19 ps, 2.9%; branch 3 at q = (2/11, 2/11, 0), ×12, 22 cm⁻¹, 2.5 km/s, 12 ps, 2.2%; branch 1 at q = (4/11, 2/11, 0), ×24, 15 cm⁻¹, 1.8 km/s, 14 ps, 2.2%; branch 1 at q = (5/11, 3/11, 1/11), ×48, 19 cm⁻¹, 1.6 km/s, 7.9 ps, 1.9%; branch 3 at q = (5/11, 3/11, 1/11), ×48, 41 cm⁻¹, 1.8 km/s, 6.3 ps, 1.9%. The modes nearest Γ also stand for the longer waves that the mesh misses, so their shares, and those of the lowest frequencies, depend on the mesh.", "It would be 17% higher without four-phonon scattering, 1% higher with one isotope of each element, and 3% lower by relaxation times, which treat every collision as resisting the flow. Tunnelling between modes gives 13% of it, or 0.10 W/(m K), which is left out of the shares of the heat above. Our own correction for the longest sound waves, which phono3py's mesh samples poorly, gives 7% of the conductivity. In grains of 100 nm, whose walls scatter every phonon, it is 0.67 W/(m K), or 85% as much. That includes 0.10 W/(m K) of tunnelling, which was calculated again with the walls' scattering added to the modes' widths. Of the heat in those grains, tunnelling aside, half is carried below 29 cm⁻¹ and nine tenths below 68, and the lowest three branches carry 83%. Tunnelling isn't calculated again for the mean values without four-phonon scattering and with one isotope of each element, but is held at 0.10 W/(m K).", "By the fitted force constants, the lowest optical mode at Γ is 56 cm⁻¹, with 98% of its kinetic energy on Cs; and the lowest mode of the waves that double the cell, at L, is 28 cm⁻¹, moving the atoms mostly across the wavevector, with 36% of its kinetic energy on Cs, 33% on W and 31% on Cl. Under 40 cm⁻¹ the fit can be off by tens of cm⁻¹, and can hide a weak instability. A mode can be low because its atoms are heavy, so these shares needn't show which atom is held most loosely.", "At 300 K its phonons are strongly damped. Heat then also shifts their frequencies, which is left out, and can change the value by a third or more.", "A separate calculation of its harmonic spectrum, by frozen waves, found no imaginary mode at its own wavevectors.", "The remaining notes are on the crystal's structure and ground state.", "The spins lie 7.2 Å or more apart and hardly couple, so they would be paramagnetic at all but the lowest temperatures.", "The gap in r²SCAN+U+rVV10 may be too narrow, but a U on Mo or W can also open a gap in a crystal that is really a metal."]}, "run_times": {"this_property": ["Drawing of randomly displaced supercells: 1 s on 4 vCPUs (Intel Xeon).", "r²SCAN+U+rVV10 single point, 29 runs (spin-polarised): from 52 s (54 atoms, 6 k-points) to 12 min (90 atoms, 2×2×2 k-mesh) on 16 vCPUs (AMD EPYC), summing to 2.4 h.", "r²SCAN+U+rVV10 single point, with its SCF unconverged, 3 runs (spin-polarised): from 25 min (72 atoms, 6 k-points) to 29 min (90 atoms, 4 k-points) on 16 vCPUs (AMD EPYC), summing to 81 min.", "r²SCAN+U+rVV10 single point, 3 runs (spin-polarised): from 33 min (72 atoms, 6 k-points) to 61 min (90 atoms, 4 k-points) on 32 vCPUs (AMD EPYC), summing to 2.4 h.", "PBEsol+U single point, 4 runs (18 atoms, spin-polarised): from 10 s (15 k-points, light settings) to 16 s (24 k-points) on 4 vCPUs (AMD EPYC), summing to 54 s.", "PBEsol+U search for the lowest filling of the orbitals, 2 runs (18 atoms, 4 k-points, spin-polarised, light settings): 7 to 51 s each on 4 vCPUs (AMD EPYC).", "PBEsol+U relaxation, 2 runs (18 atoms, spin-polarised): 16 s (24 k-points, 5 steps) and 17 s (72 k-points, 2 steps) on 16 vCPUs (AMD EPYC).", "PBEsol+U single point with band energies, 2 runs (18 atoms, 72 k-points, spin-polarised): 17 s (bands at 27 k-points) and 18 s (bands at 53 k-points) on 16 vCPUs (AMD EPYC).", "PBEsol+U DFPT permittivity and Born charges with their ground state (18 atoms, 30 k-points, further k-points of its own for the field's response, spin-polarised): 92 s on 16 vCPUs (AMD EPYC).", "phono3py and FourPhonon, phonon Boltzmann transport with three-phonon scattering and randomly sampled four-phonon processes, after a fit of force constants to given forces (9 atoms, 1,331 three-phonon q-points): 84 s on 16 vCPUs (AMD EPYC).", "Together these used 139 vCPU-hours."]}}